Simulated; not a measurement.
{"formula": "In6GaBi4", "space_group": "P-6m2", "property": "orbital make-up of the electronic states", "method": {"name": "r²SCAN+rVV10, with Löwdin's projections of the states", "program": "our DFT code", "known_error": "In our tests on 61 crystals, our DFT code and VASP agreed within 0.05 eV on a centre and 1 point on a share nine times in ten, but another choice of orbitals often changes a share by 10 to 60% of itself, and typically moves a centre by 0.1 eV, or by 0.3 for an early metal's d and 0.7 for a metal's p."}, "notes": ["Our DFT code projects the states on free atoms' orbitals, made orthogonal by Löwdin's method, and our own script averages over energy, so counts and shares are approximate.", "A shell's centre is the mean energy of the middle 80% of its filled states, over all its element's atoms, and its marks are the means around their 10% and 90% points. Its count includes its share of the bonds, so a formally empty shell has one too.", "Energies are from the Fermi level, and states are counted down to −17 eV. A shell may have gaps between its marks, so its centre is a mean and needn't be a level. Weight in a distant band can pull a mark far out, and the centre too.", "Densities of states are of both spins, and are converged to about 5%, except beside narrow peaks and in dips. Those at the Fermi level are averaged over about 0.1 eV, so beside a steep edge they take in its tail.", "The rest of the states lies in shells that aren't named, such as most elements' outer s, or in no orbital, as between the atoms.", "These states are calculated without spin–orbit coupling, which would split Bi 6p and In 5p."], "caution": "The crystal's structure or ground state is in some doubt; see the notes after the results.", "structure": {"cell": {"a": 10.672, "c": 3.226}, "sites": [["In", "3j", 0.5002, 0.4998, 0], ["In", "3k", 0.1414, 0.8586, 0.5], ["Ga", "1a", 0, 0, 0], ["Bi", "1c", "1/3", "2/3", 0], ["Bi", "3k", 0.8072, 0.1928, 0.5]], "relaxed_in": "r²SCAN+rVV10", "starting_structure": "a calculated one from the Alexandria database"}, "values": {"filled_shells": {"In 5s": {"electrons_per_atom": 1.4, "centre_eV": -4.61, "lower_mark_eV": -7.9, "upper_mark_eV": -1.1}, "In 5p": {"electrons_per_atom": 1.7, "centre_eV": null, "lower_mark_eV": null, "upper_mark_eV": -0.6}, "Ga 4s": {"electrons_per_atom": 1.4, "centre_eV": -5.34, "lower_mark_eV": -8.3, "upper_mark_eV": -1.9}, "Ga 4p": {"electrons_per_atom": 1.7, "centre_eV": -3.59, "lower_mark_eV": null, "upper_mark_eV": -0.5}, "Bi 6s": {"electrons_per_atom": 1.8, "centre_eV": -10.71, "lower_mark_eV": -12.4, "upper_mark_eV": -4.4}, "Bi 6p": {"electrons_per_atom": 3.0, "centre_eV": -2.8, "lower_mark_eV": -6.7, "upper_mark_eV": -0.6}}, "states_at_the_fermi_level_per_eV_per_atom": 0.44, "mean_states_per_eV_per_atom_in_ranges_from_the_fermi_level": {"−1.5 to 0 eV": 0.5, "−0.3 to 0 eV": 0.48, "0 to 0.3 eV": 0.38, "0 to 1.5 eV": 0.48}, "shares_at_the_fermi_level_percent": {"Bi 6p": 37, "In 5p": 34, "In 5s": 15, "Ga 4p": 7, "Bi 6s": 3, "Ga 4s": 1, "the rest": 3}, "states_at_the_fermi_level_per_eV_per_atom_of_its_element": {"In 5s": 0.12, "In 5p": 0.27, "Ga 4s": 0.047, "Ga 4p": 0.33, "Bi 6s": 0.033, "Bi 6p": 0.45}}, "ground_state": {"method": "r²SCAN+rVV10", "program": "our DFT code", "energy_above_hull_meV_per_atom": 143, "magnetic_order": "none"}, "notes_on_the_results": {"notes": ["Part of In 5p lies far down, among the s bands, which pull its lower mark down to −10.4 eV, and can pull its centre too, which comes out at −3.65 eV, so neither is given as a value.", "Part of Ga 4p lies far down, among the s bands, which pull its lower mark down to −8.2 eV, so that isn't given as a value.", "Within 1.5 eV of the Fermi level the density of states, per eV and atom and averaged over about 0.1 eV, is highest (0.62) at +0.45 eV. Within 1.5 eV of the Fermi level it is lowest (0.37) at +0.15 eV.", "The remaining notes are on the crystal's structure and ground state.", "The crystal's relaxation moved far from the starting structure."]}, "run_times": {"this_property": ["Our DFT code, r²SCAN+rVV10 single point with density of states (11 atoms, 176 k-points, 980-point k-mesh for the density of states): 61 s on 16 vCPUs (Intel Xeon)."]}}